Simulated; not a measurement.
{"formula": "Cs4FeSbCl12", "space_group": "P4/mmm", "property": "band gap and magnetic moments under pressure", "method": {"name": "r²SCAN+U+rVV10 (U = 2.5 eV on Fe), from cells of slightly less and more volume with the shape and atoms relaxed, at 0 K", "program": "dft", "known_error": "In our tests of r²SCAN on nine mostly stiff crystals without moments, the gap's dE/d ln V was on average 1.0 eV from the measured one and its dE/dP 7 meV per GPa, though a soft crystal's error per GPa can be many times that, and those tests say nothing of a magnet's slopes."}, "notes": ["The slopes leave out spin–orbit coupling, which can change them.", "The remaining notes are on the crystal's structure and ground state.", "In our tests on five chlorides and bromides, the gap in r²SCAN with a U was up to 1.5 eV too narrow.", "r²SCAN+U+rVV10 can choose the wrong magnetic order, or give one to a crystal that really has none."], "caution": "Some of these results are doubtful; see the notes after them.", "structure": {"cell": {"a": 7.241, "c": 10.153}, "sites": [["Cs", "4i", 0, 0.5, 0.2287], ["Fe", "1a", 0, 0, 0], ["Sb", "1d", 0.5, 0.5, 0.5], ["Cl", "2g", 0, 0, 0.2389], ["Cl", "2h", 0.5, 0.5, 0.2643], ["Cl", "4j", 0.235, 0.235, 0], ["Cl", "4k", 0.2659, 0.2659, 0.5]], "relaxed_in": "r²SCAN+U+rVV10 (U = 2.5 eV on Fe)", "starting_structure": "a calculated one from the Materials Project"}, "values": {"gap_slope_with_pressure_meV_per_GPa": -55.0, "gap_slope_with_log_volume_eV": 0.8, "least_direct_gap_slope_with_log_volume_eV": null, "log_moment_slope_with_log_volume": 0.02, "hydrostatic_bulk_modulus_GPa": 14.6}, "ground_state": {"method": "r²SCAN+U+rVV10", "program": "dft", "energy_above_hull_meV_per_atom": 0, "band_gap_eV": 0.97, "band_gap_with_spin_orbit_eV": 0.97, "magnetic_order": "antiferromagnetic"}, "notes_on_the_results": {"notes": ["With 2% less and more volume (steps of 0.02 in ln V), and the shape and atoms relaxed, in the same magnetic order, the pressure changes by +0.32 and −0.27 GPa, which is a bulk modulus of 14.6 GPa. Each 1% of volume changes a by 0.29% and c by 0.41%.", "The r²SCAN+U+rVV10 gap changes by −13 meV when squeezed and by +19 meV when stretched, so dE/d ln V is 0.80 eV and dE/dP is −55.0 meV per GPa.", "The least direct gap is given no slope, since the cell folds the bands of a smaller one.", "The integral of the spin density's size, which is 0.28 μB per atom, changes by −0.04% when squeezed and by +0.03% when stretched, so d ln m/d ln V is 0.02.", "A slope of under 1 eV in the volume is within the method's error, so even its sign is unsure."]}, "run_times": {"this_property": ["r²SCAN+U+rVV10 relaxation in a fixed cell, 7 runs (36 atoms, 36 k-points, spin-polarised): from 28 s (3 steps) to 73 s (4 steps) on 16 vCPUs, summing to 5.2 min.", "r²SCAN+U+rVV10 single point with band energies, 3 runs (36 atoms, 36 k-points, bands at 10 k-points, spin-polarised): 26 to 37 s each on 16 vCPUs (Intel Xeon), summing to 1.7 min.", "Together these used 1.8 vCPU-hours."]}}